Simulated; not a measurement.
{"formula": "Na3CeSc2S6", "space_group": "C2/m", "property": "magnetic ground state among collinear orders", "method": {"name": "r²SCAN", "program": "dft", "known_error": "On compounds of Ce, Yb and the actinides in our tests, it told rightly whether a magnet has a net moment or is an antiferromagnet in 29 of 41, and gave moments to 30 of 43 that have no magnetic order. Its competing phases and elements may have used any of our builds. Put on one zero, their energies agreed within 0.13 meV per atom in nine of ten, but about one magnetic run in fifty ended in another state."}, "notes": ["The moments are spins alone, and a site's is that within a sphere whose radius is about 0.4 of its atom's shortest bond.", "r²SCAN leaves the 4f electron of trivalent Ce at the Fermi level, which can make an insulator a metal. A partly filled 4f shell has several states in r²SCAN, and a calculation can end in one that is up to 0.1 eV per atom above the lowest.", "Beside the open 4f shell of trivalent Ce, Eu or Yb, the gap in r²SCAN usually opens at the 4f levels, and was 4 to 8 times too narrow in our tests on five oxides.", "The moment on Ce is the spin alone, without the orbital moment, which opposes the spin and is usually larger."], "caution": "Some of these results are doubtful; see the notes after them.", "structure": {"cell": {"a": 6.757, "b": 11.711, "c": 6.971, "beta": 109.01}, "sites": [["Na", "2a", 0, 0, 0], ["Na", "4g", 0, 0.3359, 0], ["Ce", "2d", 0, 0.5, 0.5], ["Sc", "4h", 0, 0.1674, 0.5], ["S", "4i", 0.2191, 0, 0.7233], ["S", "8j", 0.2523, 0.3222, 0.7219]], "relaxed_in": "r²SCAN", "starting_structure": "a calculated one from the Alexandria database"}, "values": {"magnetic_order": "ferromagnetic", "kind_of_order_is_decided_in_this_method": false, "net_moment_μB_per_formula_unit": 1.0, "magnetisation_T": 0.045, "site_moments_μB": {"Ce": 0.98}, "list_of_orders": [{"order": "parallel spins", "energy_meV_per_magnetic_atom": 0}, {"order": "spins opposed in none of the Ce–Ce pairs at 6.76 Å and all at 6.97 Å", "energy_meV_per_magnetic_atom": 0.0}, {"order": "spins opposed in 2/3 of the Ce–Ce pairs at 6.76 Å and none at 6.97 Å", "energy_meV_per_magnetic_atom": 0.2}, {"order": "spins opposed in 2/3 of the Ce–Ce pairs at 6.76 Å and all at 6.97 Å", "energy_meV_per_magnetic_atom": 0.2}]}, "ground_state": {"method": "r²SCAN", "program": "dft", "energy_above_hull_meV_per_atom": 24}, "notes_on_the_results": {"notes": ["By their coarse meshes of k-points, the list's energies can be several meV off.", "The lowest orders that were compared lie within 1 meV per magnetic atom of each other, so in this method the crystal would order only below about 10 K, if at all, unless other pairs of spins couple more strongly.", "The magnetic order is undecided, since the lowest states are too close to rank with confidence. One of them has opposed spins and no net moment, and the values are for another.", "This is the lowest state found from seven collinear starts. The list's distances and energies, per Ce, are from rougher runs with fewer k-points, on the structure relaxed from parallel spins. With the full k-points, and relaxed only where that promised a gain, the best other state lies within 0.1 meV per Ce of it. The list leaves out the state without moments, which lies at +592."]}}